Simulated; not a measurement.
{"formula": "KPuBr5", "space_group": "C2/c", "property": "electric field gradients and quadrupole couplings", "method": {"name": "r²SCAN+U (U = 1 eV on Pu)", "program": "dft", "known_error": "In our tests on 74 crystals, none a known magnet or with a U, 83 quadrupole couplings lay typically 10% from the measured ones, but small ones can be far off, and in four salts with nearly degenerate d orbitals Fe's Mössbauer splittings were mostly 1.6 to 3 times too large."}, "notes": ["The gradients are for atoms at rest. Vzz is the tensor's principal value of largest size. A coupling is the size of eQVzz/h, for the isotope's tabulated quadrupole moment Q (Stone, IAEA, INDC(NDS)-0833, 2021). A site's number counts its element's sites in the structure's order.", "Spin–orbit coupling is left out, which can move the gradients at and beside Pu. In our tests it moved some heavy elements' by next to nothing, and Bi's in Bi₂Se₃ by over half.", "The gradients are those of the magnetic state, whose order, uneven filling of the orbitals or slight distortion can give a site a gradient or an asymmetry that the structure's symmetry forbids. Where it makes a site's atoms differ, the largest is given. An NQR line leaves out the hyperfine field of that order, which would split it.", "The remaining notes are on the crystal's structure and ground state.", "r²SCAN+U can choose the wrong magnetic order, or give one to a crystal that really has none."], "caution": "Some of these results are doubtful; see the notes after them.", "structure": {"cell": {"a": 12.586, "b": 8.595, "c": 11.21, "beta": 114.33}, "sites": [["K", "4e", 0, 0.4712, 0.25], ["Pu", "4a", 0, 0, 0], ["Br", "4e", 0, 0.0758, 0.25], ["Br", "8f", 0.0865, 0.294, 0.0076], ["Br", "8f", 0.2154, 0.1237, 0.6216]], "relaxed_in": "r²SCAN+U (U = 1 eV on Pu)", "starting_structure": "a calculated one from the Alexandria database"}, "values": {"sites": {"K": {"Vzz_1e21_V_per_m2": -0.32, "asymmetry": 0.39, "isotope": "39K", "quadrupole_coupling_size_MHz": 0.462, "highest_NQR_line_MHz": 0.237}, "Pu": {"Vzz_1e21_V_per_m2": null}, "Br1": {"Vzz_1e21_V_per_m2": 18.9, "asymmetry": 0.42, "Vzz_axis": "along c", "isotope": "79Br", "quadrupole_coupling_size_MHz": 141, "highest_NQR_line_MHz": 72.6}, "Br2": {"Vzz_1e21_V_per_m2": 14.6, "asymmetry": 0.36, "Vzz_axis": "towards a neighbouring Pu", "isotope": "79Br", "quadrupole_coupling_size_MHz": 109, "highest_NQR_line_MHz": 55.6}, "Br3": {"Vzz_1e21_V_per_m2": 16.0, "asymmetry": 0.07, "Vzz_axis": "towards a neighbouring Pu", "isotope": "79Br", "quadrupole_coupling_size_MHz": 120, "highest_NQR_line_MHz": 59.8}}}, "ground_state": {"method": "r²SCAN+U", "program": "dft", "energy_above_hull_meV_per_atom": 58, "magnetic_order": "ferromagnetic"}, "notes_on_the_results": {"notes": ["In 10²¹ V/m², Vzz comes out as +33.6 (asymmetry 0.90) at Pu. That isn't given as a value, since the f shell may be partly filled, and this calculation can't be relied on for which of its orbitals are filled.", "By Löwdin's projections, Br1's p orbital along the axis of Vzz holds 1.66 electrons, and the two across it 1.83 each on average; Br2's p orbital along the axis of Vzz holds 1.69 electrons, and the two across it 1.84 each on average; Br3's p orbital along the axis of Vzz holds 1.68 electrons, and the two across it 1.82 each on average. These counts move charge from anions to cations, so they compare only between sites with like neighbours, and to about 0.03 electron. In our tests an imbalance of under 0.2 electron followed the gradient poorly.", "Where the asymmetry is near 1, Vzz's sign and axis say little.", "The remaining notes are on the crystal's structure and ground state.", "The ground state's moments on plutonium are the spins alone, without the orbital moments that spin–orbit coupling brings. The real moments on plutonium, and their order, may be quite different, or they may vanish.", "The electrons with a U may settle in several states, and this is the lowest that a search found in this cell."]}, "run_times": {"this_property": ["r²SCAN+U single point with electric field gradients (14 atoms, 120 k-points, spin-polarised): 93 s on 16 vCPUs (Intel Xeon).", "r²SCAN+U single point (14 atoms, 120 k-points, spin-polarised): 2.0 min on 16 vCPUs (Intel Xeon).", "Together these used 57 vCPU-minutes."]}}